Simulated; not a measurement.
{"formula": "Al(C4O4)(OH)·3H2O", "space_group": "P-1", "property": "Bader charges", "method": {"name": "r²SCAN+rVV10, with Bader's analysis of the density", "program": "our DFT code", "known_error": "In our tests on over 100 crystals, our DFT code's and VASP's mean charges of an element differed by 0.01 e in the median, and by about 0.3 e at most, in perchlorates, where our DFT code's match a calculation with all the electrons."}, "notes": ["Sites are numbered by element in the order of the structure's list, and are given only where an element's atoms differ by 0.05 e or more.", "A Bader charge is not an oxidation state: in a salt it's usually smaller, and in an alloy it also counts how the atoms share the space.", "Our own script averages the atoms' charges, and gives any maximum of the density on a bond between two like atoms of a non-metal or metalloid to those atoms.", "The remaining notes are on the crystal's structure and ground state.", "In a crystal of molecules, the gap in r²SCAN+rVV10 was typically 35 to 45% narrower than by G₀W₀ in our tests."], "structure": {"cell": {"a": 7.164, "b": 7.255, "c": 8.034, "alpha": 96.39, "beta": 105.43, "gamma": 112.6}, "sites": [["Al", "2i", 0.1923, 0.1885, 0.1034], ["H", "2i", 0.1599, 0.9138, 0.8555], ["H", "2i", 0.2318, 0.4571, 0.3648], ["H", "2i", 0.2793, 0.8298, 0.0849], ["H", "2i", 0.2895, 0.5689, 0.2057], ["H", "2i", 0.4017, 0.644, 0.7438], ["H", "2i", 0.4576, 0.7242, 0.9558], ["H", "2i", 0.4905, 0.1121, 0.7775], ["C", "2i", 0.0712, 0.2532, 0.7547], ["C", "2i", 0.0792, 0.3287, 0.5951], ["C", "2i", 0.1212, 0.9307, 0.3482], ["C", "2i", 0.1223, 0.8546, 0.5101], ["O", "2i", 0.1104, 0.9267, 0.9572], ["O", "2i", 0.195, 0.3216, 0.9139], ["O", "2i", 0.2122, 0.4794, 0.5637], ["O", "2i", 0.2344, 0.0972, 0.3183], ["O", "2i", 0.2369, 0.9222, 0.6689], ["O", "2i", 0.2372, 0.4364, 0.2424], ["O", "2i", 0.3799, 0.773, 0.136], ["O", "2i", 0.4851, 0.2613, 0.1435]], "relaxed_in": "r²SCAN+rVV10", "starting_structure": "a calculated one from the Materials Cloud three-dimensional crystals database, as copied in the data set Massive Atomic Diversity"}, "values": {"mean_charges_e": {"Al": 2.61, "H": 0.65, "C": 0.88, "O": -1.34}, "charges_of_unlike_sites_e": {"C1": 0.84, "C2": 0.91, "C3": 0.84, "C4": 0.94, "O1": -1.49, "O2": -1.35, "O3": -1.25, "O4": -1.35, "O5": -1.26, "O6": -1.39, "O7": -1.26, "O8": -1.36}, "mean_basin_volumes_Å3": {"Al": 3.1, "H": 1.6, "C": 7.4, "O": 16.3}}, "ground_state": {"method": "r²SCAN+rVV10", "program": "our DFT code", "energy_above_hull_meV_per_atom": 132, "magnetic_order": "none"}, "notes_on_the_results": {"notes": ["The basins leave out 3% of the cell, where the density is under 0.001 electrons per bohr³."]}, "run_times": {"this_property": ["Our DFT code, r²SCAN+rVV10 single point with Bader charges (40 atoms, 120 k-points): 26 s on 16 vCPUs (AMD EPYC)."]}}